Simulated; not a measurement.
{"material": "amorphous SiO₂/largely crystalline HfO₂ with an oxide layer of 75% Ca and 25% Sn", "family": "dipole layers between amorphous silica and largely crystalline hafnia", "design": {"dopant": "Sn", "codopant": "Ca", "share": 75}, "added_cations_1e14_per_cm2": {"Ca": 5.44, "Sn": 1.81}, "method": "Learned potentials made this structure. NEP89 quenched the two films, and PET-MAD relaxed them, and then, with every mass set to 25 u, melted the middle of the stack at 5000 K, held it at 3200 K for 4.5 ps, cooled it to 1400 K in 9 ps and then to 100 K, and relaxed it. r²SCAN at 500 eV (PAW, Γ point, dipole correction) then relaxed it for up to 12 steps, towards 0.12 eV/Å. Atoms tagged 0 stayed where the potentials put them, and those tagged 2 moved as one body. The undoped stacks' and crystalline oxides' values were calculated beforehand in the DFT code, with the same PAW files. A threshold shift is the vacuum step of a blank, which is the same stack with a layer of HfO₂, less this stack's.", "check_against_measurements": "This method missed its check: for six elements, differences between mean shifts were 0.32 V off, where 0.25 was allowed and predicting no change gives 0.44. That supports a large change's direction, and not its size. The other quantities are unchecked. No measured shift was compared for Ca. No measured shift was compared for Sn.", "limits": "There is no silicon channel, gate metal or fixed charge, and the layer was put at the interface by hand. The potentials have no explicit long-range electrostatics. PET-MAD's energies favour large dipoles more than r²SCAN's do, so it probably exaggerates differences between layers. The slab's free faces can set its gap. The melt's height is fixed by an assumed volume for each oxide, which the added thickness mostly repeats.", "note": "This is one small glass. Its step scatters from glass to glass by 0.6 to 1.2 V, depending on the layer, so only the mean of many is a prediction. A state's shares are as the DFT code divides it among the atoms, and another division would give other shares.", "zero_of_the_shifts": "The blank only adds HfO₂ to HfO₂, which should shift nothing, yet its vacuum step lies 0.26 ± 0.05 V from that of the stack with no layer, for an unknown cause. So the zero of these shifts is unsure by about that much, and those from the blank were mostly more negative than the measured ones.", "threshold_shift_of_all_cells_V": {"mean": -0.666, "standard_error": 0.08, "cells": 123, "mean_from_the_stack_with_no_layer": -0.394}, "r2SCAN": {"vacuum_step_hafnia_less_silica_eV": -3.371, "slab_gap_eV": 2.032, "highest_filled_state_shares": {"O": 0.94, "Si": 0.03, "Hf": 0.0, "Sn": 0.0, "Ca": 0.03}, "lowest_empty_state_shares": {"O": 0.57, "Si": 0.02, "Hf": 0.12, "Sn": 0.26, "Ca": 0.03}, "threshold_shift_V": 2.269, "largest_force_left_eV_per_angstrom": 0.069, "dopants": {"Ca": {"effective_coordination_number": 4.16, "oxygen_bond_angstrom": 2.292, "share_of_its_oxygens_on_Si": 0.8, "share_of_its_oxygens_on_Hf": 0.35}, "Sn": {"effective_coordination_number": 4.92, "oxygen_bond_angstrom": 2.013, "share_of_its_oxygens_on_Si": 0.56, "share_of_its_oxygens_on_Hf": 0.44}}, "Si_O_Si_bridges": 37, "oxygens_on_one_Si": 22, "O_O_bonds": 0}, "structure_from_the_learned_potentials": {"cell_angstrom": [10.5, 10.5, 29.0], "elements": "O Si O Si O O Si Si O Si O Si O O O O Si O O O O Si Si O O O Si O O O O O Si O O O O Si O O O O Si O O Si Si Si O O O Si O O Si O O O O O O Si Si O O O O O Si Si Si Si O O O O O Hf O Hf O Hf O O O O Hf O O O Hf O O O Hf Hf O O O O O Hf O O O Hf O O O O O Hf Hf Hf Hf Hf Hf O O Hf O O O O Hf Hf O Hf O O Hf O Hf O O O O Hf Hf Hf O O O O O O O O O Sn Ca Ca Ca O O O O Ca O Sn Ca Ca", "tags": "110001111000001110101000011001101010100010010100000011001001111111111100121211121111221212211211111221221222122112122122212212122222111122121211111111111111111111", "positions_angstrom": [[0.288, 7.989, 15.25], [6.244, 3.174, 10.917], [5.775, 4.204, 5.648], [0.482, 7.724, 6.291], [7.397, 4.171, 7.658], [2.771, 3.733, 10.078], [6.367, 0.146, 11.49], [8.234, 6.987, 16.536], [7.43, 5.408, 10.123], [7.151, 4.893, 6.211], [1.87, 5.605, 8.527], [2.647, 4.184, 8.537], [4.549, 8.046, 6.549], [10.038, 4.964, 7.523], [7.23, 2.611, 9.759], [5.259, 6.672, 11.104], [5.812, 5.78, 9.912], [0.224, 9.252, 5.747], [7.987, 7.824, 9.899], [6.677, 8.81, 7.662], [5.687, 1.635, 11.416], [1.114, 0.074, 6.2], [10.056, 5.0, 5.892], [2.691, 8.866, 8.452], [0.391, 0.531, 7.568], [2.122, 4.753, 12.501], [2.236, 3.402, 11.57], [0.072, 7.45, 7.867], [1.223, 1.496, 5.418], [10.05, 6.052, 10.002], [10.079, 1.013, 12.56], [8.544, 4.627, 5.387], [1.364, 4.87, 13.941], [0.797, 4.043, 5.411], [3.106, 2.36, 12.438], [3.434, 2.932, 5.702], [6.797, 10.121, 10.026], [5.918, 7.465, 7.18], [4.088, 4.281, 7.802], [10.306, 6.548, 5.409], [5.432, 2.033, 16.086], [8.363, 1.619, 7.753], [0.286, 5.98, 8.547], [0.744, 2.82, 11.278], [2.669, 10.062, 6.253], [4.497, 3.399, 16.263], [9.507, 0.617, 8.375], [7.537, 9.067, 9.008], [5.611, 6.534, 8.472], [2.092, 7.518, 6.239], [8.942, 9.605, 8.48], [4.738, 3.371, 6.605], [6.493, 3.797, 12.386], [9.752, 1.157, 9.88], [7.131, 2.637, 8.142], [1.788, 3.089, 7.665], [4.308, 0.028, 14.432], [5.706, 2.26, 7.376], [6.842, 6.506, 6.243], [3.054, 2.61, 16.031], [1.03, 3.348, 14.492], [0.307, 1.274, 11.068], [4.378, 9.156, 13.414], [10.402, 5.518, 13.758], [5.08, 7.886, 14.095], [2.174, 5.871, 14.969], [5.199, 9.68, 12.058], [9.148, 0.167, 14.858], [9.065, 10.437, 13.212], [8.562, 6.467, 10.539], [1.808, 2.898, 6.027], [3.081, 8.616, 6.887], [3.954, 9.531, 17.434], [2.01, 8.967, 23.609], [5.614, 0.008, 19.97], [5.51, 8.965, 23.605], [8.33, 8.616, 16.983], [10.006, 4.37, 18.376], [8.81, 7.899, 19.551], [3.761, 2.568, 23.171], [9.465, 3.244, 16.74], [0.909, 2.668, 16.326], [2.875, 8.996, 12.897], [4.345, 4.088, 17.722], [3.763, 4.037, 21.78], [7.263, 4.036, 21.789], [7.186, 1.766, 19.617], [2.019, 6.524, 23.553], [5.419, 5.53, 19.931], [0.26, 4.04, 21.792], [7.26, 2.563, 23.176], [7.058, 6.262, 17.392], [1.024, 2.847, 18.722], [9.01, 6.523, 23.56], [3.643, 6.481, 19.35], [7.519, 9.317, 18.792], [7.971, 6.944, 14.92], [0.666, 8.539, 17.76], [2.63, 4.887, 19.875], [2.014, 3.716, 23.601], [7.265, 1.311, 21.589], [3.713, 0.614, 16.282], [3.769, 6.565, 21.595], [0.253, 1.314, 21.594], [10.202, 0.784, 17.433], [5.513, 5.154, 22.077], [0.258, 9.286, 21.795], [7.264, 6.564, 21.598], [8.982, 2.647, 19.356], [3.759, 9.285, 21.788], [9.009, 3.715, 23.609], [0.079, 1.246, 19.394], [1.169, 6.546, 16.713], [3.762, 7.816, 23.182], [0.405, 7.869, 19.636], [0.26, 7.819, 23.188], [9.011, 5.156, 22.085], [1.768, 0.091, 19.936], [5.512, 1.272, 23.541], [7.261, 7.816, 23.185], [3.76, 1.31, 21.589], [8.866, 0.048, 19.954], [7.263, 9.283, 21.791], [5.512, 6.521, 23.554], [3.699, 10.009, 19.308], [0.259, 2.568, 23.179], [3.553, 1.379, 18.41], [5.512, 10.399, 22.072], [0.263, 6.566, 21.603], [9.009, 8.967, 23.613], [2.009, 10.403, 22.078], [5.508, 3.713, 23.602], [7.188, 6.359, 19.439], [1.664, 0.442, 15.738], [7.193, 0.663, 17.957], [8.798, 5.186, 19.861], [2.009, 1.276, 23.546], [9.009, 10.403, 22.079], [3.757, 3.154, 19.38], [2.014, 5.156, 22.079], [6.045, 8.055, 19.156], [9.007, 1.272, 23.552], [3.074, 6.726, 17.456], [5.624, 2.892, 19.794], [0.659, 6.155, 18.866], [2.57, 8.145, 19.762], [1.136, 4.551, 16.972], [9.566, 6.137, 16.942], [7.556, 0.197, 12.636], [9.562, 7.24, 13.716], [2.93, 9.056, 10.536], [6.308, 6.104, 12.949], [1.985, 0.53, 13.271], [8.464, 6.599, 12.152], [5.291, 4.214, 10.093], [9.652, 8.993, 12.853], [1.523, 0.25, 11.045], [4.332, 6.505, 15.648], [4.919, 4.397, 15.082], [10.468, 9.703, 16.248], [5.002, 2.521, 13.521], [7.951, 1.69, 16.18]]}, "structure_after_r2SCAN": {"cell_angstrom": [10.5, 10.5, 29.0], "elements": "O Si O Si O O Si Si O Si O Si O O O O Si O O O O Si Si O O O Si O O O O O Si O O O O Si O O O O Si O O Si Si Si O O O Si O O Si O O O O O O Si Si O O O O O Si Si Si Si O O O O O Hf O Hf O Hf O O O O Hf O O O Hf O O O Hf Hf O O O O O Hf O O O Hf O O O O O Hf Hf Hf Hf Hf Hf O O Hf O O O O Hf Hf O Hf O O Hf O Hf O O O O Hf Hf Hf O O O O O O O O O Sn Ca Ca Ca O O O O Ca O Sn Ca Ca", "tags": "110001111000001110101000011001101010100010010100000011001001111111111100121211121111221212211211111221221222122112122122212212122222111122121211111111111111111111", "positions_angstrom": [[0.21, 7.907, 15.16], [6.22, 3.165, 10.897], [5.775, 4.204, 5.648], [0.482, 7.724, 6.291], [7.397, 4.171, 7.658], [2.775, 3.695, 10.062], [6.335, 0.146, 11.461], [8.134, 6.854, 16.432], [7.408, 5.384, 10.082], [7.151, 4.893, 6.211], [1.87, 5.605, 8.527], [2.647, 4.184, 8.537], [4.549, 8.046, 6.549], [10.038, 4.964, 7.523], [7.226, 2.611, 9.761], [5.253, 6.661, 11.097], [5.794, 5.771, 9.898], [0.224, 9.252, 5.747], [7.976, 7.812, 9.883], [6.677, 8.81, 7.662], [5.648, 1.625, 11.384], [1.114, 0.074, 6.2], [10.056, 5.0, 5.892], [2.691, 8.866, 8.452], [0.391, 0.531, 7.568], [2.11, 4.737, 12.44], [2.234, 3.366, 11.538], [0.072, 7.45, 7.867], [1.223, 1.496, 5.418], [10.04, 6.035, 10.0], [10.058, 0.972, 12.541], [8.544, 4.627, 5.387], [1.291, 4.819, 13.836], [0.797, 4.043, 5.411], [3.096, 2.34, 12.433], [3.434, 2.932, 5.702], [6.792, 10.118, 10.019], [5.918, 7.465, 7.18], [4.088, 4.281, 7.802], [10.306, 6.548, 5.409], [5.33, 1.991, 16.066], [8.363, 1.619, 7.753], [0.286, 5.98, 8.547], [0.739, 2.787, 11.279], [2.669, 10.062, 6.253], [4.372, 3.342, 16.222], [9.507, 0.617, 8.375], [7.537, 9.067, 9.008], [5.611, 6.534, 8.472], [2.092, 7.518, 6.239], [8.942, 9.605, 8.48], [4.738, 3.371, 6.605], [6.477, 3.768, 12.374], [9.727, 1.147, 9.885], [7.131, 2.637, 8.142], [1.788, 3.089, 7.665], [4.281, -0.017, 14.394], [5.706, 2.26, 7.376], [6.842, 6.506, 6.243], [2.949, 2.531, 15.96], [0.954, 3.296, 14.382], [0.293, 1.25, 11.053], [4.368, 9.116, 13.376], [10.336, 5.462, 13.638], [5.082, 7.86, 14.063], [2.074, 5.796, 14.902], [5.182, 9.664, 12.035], [9.1, 0.103, 14.811], [9.023, 10.405, 13.16], [8.536, 6.441, 10.487], [1.808, 2.898, 6.027], [3.081, 8.616, 6.887], [3.848, 9.421, 17.32], [1.872, 8.842, 23.497], [5.474, -0.123, 19.865], [5.372, 8.84, 23.493], [8.208, 8.477, 16.874], [9.91, 4.248, 18.282], [8.696, 7.792, 19.45], [3.623, 2.442, 23.059], [9.368, 3.128, 16.649], [0.81, 2.597, 16.184], [2.865, 8.935, 12.872], [4.174, 3.987, 17.7], [3.625, 3.912, 21.668], [7.124, 3.91, 21.677], [7.06, 1.637, 19.503], [1.881, 6.399, 23.441], [5.295, 5.408, 19.832], [0.122, 3.914, 21.68], [7.121, 2.438, 23.064], [6.967, 6.11, 17.287], [0.912, 2.741, 18.675], [8.871, 6.398, 23.448], [3.503, 6.322, 19.234], [7.418, 9.191, 18.642], [7.904, 6.831, 14.819], [0.557, 8.429, 17.656], [2.466, 4.76, 19.802], [1.876, 3.59, 23.489], [7.126, 1.185, 21.477], [3.636, 0.544, 16.218], [3.63, 6.44, 21.483], [0.114, 1.188, 21.482], [10.102, 0.656, 17.358], [5.375, 5.029, 21.965], [0.12, 9.16, 21.683], [7.125, 6.438, 21.486], [8.846, 2.535, 19.251], [3.62, 9.16, 21.676], [8.87, 3.589, 23.497], [-0.052, 1.133, 19.283], [1.057, 6.448, 16.612], [3.623, 7.691, 23.07], [0.287, 7.762, 19.53], [0.122, 7.693, 23.076], [8.872, 5.03, 21.973], [1.619, -0.058, 19.832], [5.373, 1.146, 23.429], [7.122, 7.69, 23.073], [3.621, 1.185, 21.477], [8.72, -0.059, 19.85], [7.124, 9.157, 21.679], [5.373, 6.396, 23.442], [3.57, 9.868, 19.189], [0.12, 2.442, 23.067], [3.41, 1.251, 18.342], [5.373, 10.274, 21.96], [0.124, 6.441, 21.491], [8.87, 8.841, 23.501], [1.87, 10.277, 21.966], [5.369, 3.588, 23.49], [7.061, 6.245, 19.325], [1.589, 0.358, 15.656], [7.082, 0.546, 17.838], [8.673, 5.079, 19.758], [1.87, 1.15, 23.434], [8.87, 10.277, 21.967], [3.604, 3.008, 19.332], [1.875, 5.03, 21.967], [5.943, 7.938, 19.011], [8.868, 1.147, 23.44], [2.956, 6.622, 17.354], [5.488, 2.748, 19.7], [0.546, 6.053, 18.77], [2.458, 8.005, 19.652], [1.034, 4.44, 16.892], [9.47, 6.012, 16.836], [7.511, 0.213, 12.626], [9.492, 7.183, 13.632], [2.916, 9.018, 10.505], [6.291, 6.067, 12.916], [1.988, 0.483, 13.208], [8.406, 6.561, 12.098], [5.265, 4.21, 10.096], [9.576, 8.95, 12.795], [1.509, 0.227, 11.028], [4.212, 6.472, 15.535], [4.801, 4.352, 15.061], [10.427, 9.629, 16.137], [4.986, 2.49, 13.492], [7.823, 1.614, 16.073]]}, "run_times": ["melt and quench of 2 cells with the learned potential PET-MAD, 64 runs (162 atoms): 1,901 to 6,134 s each on 4 vCPUs (AMD EPYC, Intel Xeon).", "r²SCAN relaxation, 128 runs (162 atoms): 123 to 1,045 s each on 16 vCPUs (AMD EPYC, Intel Xeon).", "HSE06 single point, 4 runs (162 atoms): 644 to 1,051 s each on 16 vCPUs (Intel Xeon)."]}